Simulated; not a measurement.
{"formula": "Y6Ge2SbSe3", "space_group": "C2/m", "property": "plasma frequency and Fermi velocity", "method": {"name": "r²SCAN+rVV10", "program": "The DFT code and BoltzTraP2 26.3.1", "known_error": "In our tests on 28 metals, its plasma frequencies missed the measured ones by 13% in the median and were mostly too high, most of all in the magnets Fe and FeSn, at 1.7 and 2.6 times the measured."}, "notes": ["BoltzTraP2 interpolated the bands from 1453 irreducible k-points. The sums over the Fermi surface are at 300 K, without spin–orbit coupling. The plasma frequency is Drude's, unscreened. All electrons are taken to have one mean free path λ, which isn't calculated. Correlations that make electrons heavier are left out."], "structure": {"cell": {"a": 18.12, "b": 4.155, "c": 8.333, "beta": 103.06}, "sites": [["Y", "4i", 0.1702, 0, 0.0992], ["Y", "4i", 0.1708, 0, 0.5759], ["Y", "4i", 0.4942, 0, 0.7406], ["Ge", "4i", 0.333, 0, 0.6656], ["Sb", "2a", 0, 0, 0], ["Se", "2c", 0, 0, 0.5], ["Se", "4i", 0.3354, 0, 0.1664]], "relaxed_in": "r²SCAN+rVV10", "starting_structure": "a calculated one from the Alexandria database"}, "values": {"plasma_frequency_eV": 3.12, "rms_fermi_velocity_1e5_m_per_s": 7.17, "resistivity_times_mean_free_path_1e-16_ohm_m2": 36.7, "lowest_plasma_frequency_eV": 2.9, "highest_plasma_frequency_eV": 3.31, "resistivity_times_mean_free_path_along_best_axis_1e-16_ohm_m2": 32.5, "resistivity_times_mean_free_path_along_worst_axis_1e-16_ohm_m2": 43.4}, "ground_state": {"method": "r²SCAN+rVV10", "program": "dft", "energy_above_hull_meV_per_atom": 22, "magnetic_order": "none"}, "notes_on_the_results": {"notes": ["The plasma frequency is 3.31 eV along b, 3.15 at 13° from the normal to the ab plane and 2.90 at 13° from a, with a root mean square of 3.12. On their own k-mesh, these sums have 0.19 states per eV and atom at the Fermi level.", "The resistivity times λ is 32.5 × 10⁻¹⁶ Ω m² along b, 35.7 at 13° from the normal to the ab plane and 43.4 at 13° from a, with a harmonic mean of 36.7."]}, "run_times": {"this_property": ["r²SCAN+rVV10 single point with band energies, 7 runs (12 atoms, 160 k-points): from 17 s (bands at 80 k-points) to 67 s (bands at 1,453 k-points) on 16 vCPUs (AMD EPYC), summing to 4.0 min.", "BoltzTraP2, band interpolation and Boltzmann transport, 4 runs (12 atoms): from 3 s (3 bands, 80 irreducible k-points) to 9 s (4 bands, 1,453 irreducible k-points) on 4 vCPUs (Intel Xeon), summing to 19 s.", "Together these used 66 vCPU-minutes."]}}